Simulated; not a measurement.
{"material": "amorphous SiO₂/largely crystalline HfO₂ with an oxide layer of 50% Pr and 50% Ti, at 3.6×10¹⁴ cations/cm²", "family": "thinner and thicker dipole layers between amorphous silica and largely crystalline hafnia", "design": {"dopant": "Pr", "codopant": "Ti", "share": 50, "cations": 4}, "added_cations_1e14_per_cm2": {"Pr": 1.81, "Ti": 1.81}, "method": "Learned potentials made this structure. NEP89 quenched the two films, and PET-MAD relaxed them, and then, with every mass set to 25 u, melted the middle of the stack at 5000 K, held it at 3200 K for 4.5 ps, cooled it to 1400 K in 9 ps and then to 100 K, and relaxed it. r²SCAN in our DFT code at 500 eV (PAW, Γ point, dipole correction) then relaxed it for up to 12 steps, towards 0.12 eV/Å. Atoms tagged 0 stayed where the potentials put them, and those tagged 2 moved as one body. The undoped stacks' and crystalline oxides' values were calculated beforehand in our DFT code, with the same PAW files. A threshold shift is the vacuum step of a blank, which is the same stack with a layer of HfO₂, less this stack's. The learned potential is poor for open 4f shells, so it melted La in place of Pr, and only the DFT relaxation tells the two apart. There Pr is trivalent, with its 4f electrons held in the core, so their levels are left out of the gap. The blank's layer has as many cations as this one. What HSE06 adds to the blank is taken from a blank with eight. No cell was tested for whether bonds still join the silica to the hafnia.", "check_against_measurements": "At this dose the method failed its check. With La, Al and Y, mean shifts from the blank were 0.165 V off, where predicting no shift gives 0.166, though the three came out in the measured order. From the stack with no layer, which wasn't the check's zero, they were 0.05 V off. The measured values were interpolated or scaled from other doses, and the other elements and quantities are unchecked at this one. No measured shift was compared for Pr. Measured with Ti alone, in other stacks: about +0.25 V for 1 nm of its oxide (Maeng et al., Applied Physics Letters 96, 082905, 2010).", "limits": "There is no silicon channel, gate metal or fixed charge, and the layer was put at the interface by hand. The potentials have no explicit long-range electrostatics. PET-MAD's energies favour large dipoles more than r²SCAN's do, so it probably exaggerates differences between layers. The slab's free faces can set its gap. The melt's height is fixed by an assumed volume for each oxide, which the added thickness mostly repeats.", "note": "This is one small glass. Its step scatters from glass to glass by 0.6 to 1.2 V, depending on the layer, so only the mean of many is a prediction. A state's shares are as our DFT code divides it among the atoms, and another division would give other shares.", "caution": "Some of these results are doubtful; see the notes after them.", "zero_of_the_shifts": "The blank only adds HfO₂ to HfO₂, which should shift nothing, yet its vacuum step lies 0.21 ± 0.05 V from that of the stack with no layer, for an unknown cause. So the zero of these shifts is unsure by about that much, and those from the blank were mostly more negative than the measured ones.", "threshold_shift_of_all_cells_V": {"mean": -0.266, "standard_error": 0.067, "cells": 128, "mean_from_the_stack_with_no_layer": -0.053}, "r2SCAN": {"vacuum_step_hafnia_less_silica_eV": -1.175, "slab_gap_eV": 2.879, "highest_filled_state_shares": {"Si": 0.0, "O": 0.94, "Hf": 0.05, "Pr": 0.0, "Ti": 0.0}, "lowest_empty_state_shares": {"Si": 0.01, "O": 0.19, "Hf": 0.01, "Pr": 0.0, "Ti": 0.78}, "threshold_shift_V": -0.568, "largest_force_left_eV_per_angstrom": 0.093, "dopants": {"Pr": {"effective_coordination_number": 5.16, "oxygen_bond_angstrom": 2.434, "share_of_its_oxygens_on_Si": 0.42, "share_of_its_oxygens_on_Hf": 0.75}, "Ti": {"effective_coordination_number": 4.01, "oxygen_bond_angstrom": 1.839, "share_of_its_oxygens_on_Si": 0.38, "share_of_its_oxygens_on_Hf": 0.5}}, "Si_O_Si_bridges": 42, "oxygens_on_one_Si": 12, "O_O_bonds": 0}, "structure_from_the_learned_potentials": {"cell_angstrom": [10.5, 10.5, 28.0], "elements": "Si O O O O O O Si O Si O O Si O Si Si O O O O O O O Si O Si Si Si O Si O O Si O Si O O O Si Si O O O O O O Si Si O O O O O O Si Si O O O O O Si Si O O O O Si O Si O Si O Hf Hf O Hf Hf Hf O O Hf Hf O O Hf Hf O Hf O O O O O O O Hf O Hf Hf O O O Hf O O O O O O Hf O O Hf O O O Hf O O O Hf O O O Hf O Hf O O O O O O O Hf Hf O Hf Hf O O O O O Pr O Pr O Ti O Ti O O O", "tags": "00010101010100010110011010101001110000010110100111100011001011001011111012222121222122121121212221111221221122111111122222211221112121211221211111111111111", "positions_angstrom": [[4.192, 7.309, 6.46], [10.113, 2.678, 7.137], [5.676, 0.878, 5.339], [4.556, 5.066, 12.432], [7.445, 2.252, 6.844], [4.527, 8.719, 13.271], [2.158, 2.069, 6.615], [5.274, 9.133, 11.915], [2.629, 6.923, 6.233], [0.436, 3.711, 11.598], [1.363, 6.406, 8.561], [2.61, 5.91, 10.872], [7.486, 5.762, 8.795], [6.693, 7.176, 8.682], [5.198, 10.013, 6.158], [8.779, 0.216, 9.947], [8.448, 8.192, 6.594], [7.747, 4.983, 10.212], [7.985, 9.374, 14.525], [10.499, 6.681, 6.193], [5.989, 3.708, 5.471], [3.705, 3.449, 10.405], [0.487, 7.54, 10.676], [3.377, 1.341, 7.411], [1.153, 9.247, 12.516], [1.363, 6.176, 6.933], [1.089, 9.775, 14.033], [5.959, 2.256, 6.221], [5.298, 0.278, 11.571], [1.162, 3.162, 7.297], [6.44, 9.789, 7.179], [7.63, 4.632, 12.828], [1.194, 6.199, 10.139], [10.118, 10.052, 10.608], [8.837, 1.728, 7.441], [5.156, 6.067, 6.101], [8.263, 9.516, 8.997], [6.666, 4.734, 7.841], [5.213, 7.354, 9.299], [7.888, 3.887, 11.418], [4.788, 8.552, 5.554], [2.756, 2.703, 14.38], [4.956, 5.831, 9.892], [4.737, 2.256, 7.321], [7.9, 0.463, 11.244], [1.644, 3.34, 8.852], [6.424, 5.077, 6.247], [6.614, 1.197, 11.843], [6.845, 1.134, 13.458], [1.044, 4.391, 12.981], [6.721, 2.726, 11.286], [8.926, 6.031, 8.111], [8.643, 1.626, 9.049], [3.774, 10.405, 6.827], [6.076, 1.796, 14.729], [7.812, 8.311, 13.308], [4.245, 7.67, 8.058], [7.83, 5.786, 5.746], [4.906, 8.415, 10.481], [1.404, 4.589, 6.61], [9.808, 7.189, 16.771], [10.457, 8.766, 11.556], [8.938, 6.659, 6.601], [8.978, 0.225, 6.829], [9.375, 3.205, 11.628], [2.813, 1.052, 8.908], [0.287, 4.924, 10.525], [2.484, 2.459, 9.892], [1.412, 2.441, 11.149], [3.977, 5.02, 10.909], [6.834, 8.7, 12.11], [8.029, 9.513, 7.387], [0.821, 9.827, 18.916], [9.535, 1.678, 22.235], [4.287, 9.512, 21.134], [0.788, 8.073, 22.658], [6.036, 1.677, 22.235], [5.094, 5.035, 16.936], [9.535, 6.928, 22.234], [5.802, 3.173, 17.549], [2.537, 8.395, 20.841], [7.785, 9.515, 21.137], [2.536, 6.924, 22.231], [6.961, 4.884, 15.85], [0.782, 5.632, 22.6], [0.786, 4.261, 21.132], [0.776, 8.519, 17.165], [7.781, 5.634, 22.607], [0.65, 3.43, 17.318], [2.38, 2.337, 16.979], [7.787, 2.827, 22.661], [5.795, 9.837, 17.311], [6.036, 3.147, 20.846], [2.613, 7.599, 16.994], [7.787, 8.076, 22.662], [4.285, 8.073, 22.66], [7.784, 4.264, 21.135], [5.54, 7.042, 17.013], [6.058, 0.948, 18.494], [7.828, 3.421, 17.247], [7.641, 9.826, 19.057], [2.536, 3.145, 20.84], [4.284, 2.824, 22.659], [2.878, 6.947, 18.886], [7.781, 0.385, 22.61], [9.524, 0.425, 20.65], [4.815, 0.945, 15.338], [4.283, 8.407, 19.155], [0.788, 2.823, 22.659], [2.531, 0.42, 20.649], [2.341, 0.858, 18.54], [0.636, 4.528, 18.935], [1.344, 4.664, 15.684], [9.497, 6.016, 18.55], [0.623, 1.902, 18.811], [4.209, 1.3, 18.917], [9.625, 9.977, 16.924], [0.786, 9.511, 21.133], [9.534, 8.399, 20.846], [6.031, 0.424, 20.65], [0.782, 0.382, 22.602], [4.286, 4.262, 21.132], [2.532, 5.67, 20.648], [9.606, 2.106, 16.768], [8.046, 4.461, 18.94], [6.036, 6.925, 22.234], [6.03, 5.674, 20.648], [6.29, 8.2, 18.505], [0.832, 7.194, 18.812], [4.125, 5.269, 15.161], [4.286, 0.382, 22.605], [7.292, 1.703, 15.825], [6.037, 8.398, 20.846], [7.866, 1.848, 18.632], [9.523, 5.674, 20.649], [8.892, 0.409, 15.353], [9.511, 0.674, 18.574], [9.535, 3.149, 20.846], [2.536, 1.675, 22.232], [6.026, 5.124, 13.893], [4.285, 5.631, 22.604], [3.896, 5.264, 18.509], [7.897, 7.14, 18.777], [10.474, 0.464, 14.224], [9.483, 4.669, 16.831], [4.273, 8.731, 15.628], [5.603, 3.227, 14.277], [9.529, 6.019, 14.949], [0.836, 8.543, 15.052], [3.009, 1.263, 15.51], [7.348, 6.919, 14.023], [2.454, 4.416, 14.319], [2.557, 10.287, 16.846], [9.291, 8.159, 12.57], [2.533, 10.456, 14.325]]}, "structure_after_r2SCAN": {"cell_angstrom": [10.5, 10.5, 28.0], "elements": "Si O O O O O O Si O Si O O Si O Si Si O O O O O O O Si O Si Si Si O Si O O Si O Si O O O Si Si O O O O O O Si Si O O O O O O Si Si O O O O O Si Si O O O O Si O Si O Si O Hf Hf O Hf Hf Hf O O Hf Hf O O Hf Hf O Hf O O O O O O O Hf O Hf Hf O O O Hf O O O O O O Hf O O Hf O O O Hf O O O Hf O O O Hf O Hf O O O O O O O Hf Hf O Hf Hf O O O O O Pr O Pr O Ti O Ti O O O", "tags": "00010101010100010110011010101001110000010110100111100011001011001011111012222121222122121121212221111221221122111111122222211221112121211221211111111111111", "positions_angstrom": [[4.192, 7.309, 6.46], [10.113, 2.678, 7.137], [5.676, 0.878, 5.339], [4.54, 5.083, 12.36], [7.445, 2.252, 6.844], [4.557, 8.742, 13.179], [2.158, 2.069, 6.615], [5.307, 9.166, 11.842], [2.629, 6.923, 6.233], [0.394, 3.72, 11.544], [1.363, 6.406, 8.561], [2.559, 5.816, 10.868], [7.486, 5.762, 8.795], [6.693, 7.176, 8.682], [5.198, 10.013, 6.158], [8.803, 0.225, 9.917], [8.448, 8.192, 6.594], [7.733, 5.015, 10.226], [7.948, 9.435, 14.348], [10.499, 6.681, 6.193], [5.989, 3.708, 5.471], [3.742, 3.426, 10.345], [0.478, 7.501, 10.629], [3.377, 1.341, 7.411], [1.244, 9.336, 12.278], [1.363, 6.176, 6.933], [1.068, 10.018, 13.724], [5.959, 2.256, 6.221], [5.373, 0.322, 11.586], [1.162, 3.162, 7.297], [6.44, 9.789, 7.179], [7.732, 4.6, 12.832], [1.166, 6.154, 10.115], [10.183, 10.077, 10.459], [8.837, 1.728, 7.441], [5.156, 6.067, 6.101], [8.263, 9.516, 8.997], [6.666, 4.734, 7.841], [5.213, 7.354, 9.299], [7.91, 3.884, 11.392], [4.788, 8.552, 5.554], [2.842, 2.978, 14.138], [4.926, 5.838, 9.858], [4.737, 2.256, 7.321], [7.984, 0.473, 11.257], [1.644, 3.34, 8.852], [6.424, 5.077, 6.247], [6.695, 1.228, 11.816], [6.992, 1.257, 13.443], [0.846, 4.518, 12.918], [6.734, 2.742, 11.233], [8.926, 6.031, 8.111], [8.643, 1.626, 9.049], [3.774, 10.405, 6.827], [6.039, 1.876, 14.635], [7.853, 8.36, 13.155], [4.245, 7.67, 8.058], [7.83, 5.786, 5.746], [4.888, 8.462, 10.424], [1.404, 4.589, 6.61], [9.847, 7.306, 16.345], [10.511, 8.802, 11.414], [8.938, 6.659, 6.601], [8.978, 0.225, 6.829], [9.366, 3.142, 11.545], [2.813, 1.052, 8.908], [0.218, 4.896, 10.433], [2.492, 2.456, 9.884], [1.442, 2.49, 11.163], [3.967, 4.992, 10.852], [6.864, 8.692, 11.95], [8.029, 9.513, 7.387], [0.748, 10.088, 18.581], [9.446, 2.005, 21.903], [4.198, 9.838, 20.802], [0.699, 8.399, 22.326], [5.947, 2.003, 21.903], [5.023, 5.196, 16.771], [9.446, 7.254, 21.902], [5.724, 3.322, 17.334], [2.448, 8.722, 20.509], [7.696, 9.841, 20.805], [2.448, 7.251, 21.899], [6.863, 5.034, 15.676], [0.694, 5.958, 22.268], [0.697, 4.588, 20.8], [0.677, 8.711, 16.828], [7.692, 5.961, 22.275], [0.583, 3.629, 17.039], [2.317, 2.542, 16.681], [7.698, 3.153, 22.329], [5.738, 9.956, 17.004], [5.947, 3.474, 20.514], [2.519, 7.753, 16.69], [7.698, 8.402, 22.33], [4.196, 8.399, 22.328], [7.696, 4.591, 20.803], [5.452, 7.194, 16.793], [6.046, 1.171, 18.096], [7.772, 3.617, 17.026], [7.567, 10.11, 18.714], [2.447, 3.471, 20.508], [4.195, 3.15, 22.328], [2.787, 7.168, 18.579], [7.692, 0.712, 22.278], [9.435, 0.752, 20.318], [4.747, 1.0, 15.06], [4.194, 8.582, 18.844], [0.7, 3.15, 22.327], [2.443, 0.747, 20.317], [2.258, 1.072, 18.208], [0.575, 4.796, 18.601], [1.365, 4.889, 15.468], [9.454, 6.274, 18.172], [0.539, 2.149, 18.5], [4.165, 1.323, 18.523], [9.555, 10.151, 16.595], [0.698, 9.838, 20.801], [9.446, 8.726, 20.514], [5.942, 0.751, 20.318], [0.694, 0.709, 22.27], [4.197, 4.589, 20.801], [2.444, 5.997, 20.316], [9.525, 2.274, 16.428], [7.945, 4.77, 18.61], [5.947, 7.251, 21.902], [5.941, 6.0, 20.316], [6.228, 8.408, 18.231], [0.73, 7.464, 18.518], [4.121, 5.414, 14.975], [4.198, 0.708, 22.273], [7.119, 1.701, 15.849], [5.948, 8.724, 20.514], [7.843, 2.122, 18.439], [9.435, 6.001, 20.317], [8.791, 0.568, 15.038], [9.435, 0.891, 18.238], [9.447, 3.475, 20.514], [2.447, 2.002, 21.9], [6.046, 5.214, 13.782], [4.197, 5.957, 22.272], [3.814, 5.424, 18.317], [7.915, 7.457, 18.392], [10.334, 0.59, 13.839], [9.423, 4.808, 16.494], [4.194, 8.913, 15.489], [5.628, 3.304, 14.146], [9.594, 5.972, 14.523], [0.938, 8.828, 14.788], [2.968, 1.455, 15.233], [7.448, 6.934, 13.811], [2.484, 4.653, 14.116], [2.489, 10.5, 16.497], [9.351, 8.237, 12.458], [2.445, 10.84, 13.934]]}, "notes_on_the_results": {"known_limit": "Where our DFT code holds a lanthanide's 4f shell in the core, it uses pslibrary's PAW files with an added f projector. That projector was set by agreement with VASP, so a repeat in VASP isn't wholly independent. "}, "run_times": ["melt and quench of 2 cells with the learned potential PET-MAD, 64 runs (155 atoms): 2,982 to 7,378 s each on 4 vCPUs (AMD EPYC, Intel Xeon).", "r²SCAN relaxation in our DFT code, 128 runs (155 atoms): 131 to 1,157 s each on 16 vCPUs (AMD EPYC, Intel Xeon).", "HSE06 single point in our DFT code, 4 runs (155 atoms): 582 to 663 s each on 16 vCPUs (AMD EPYC)."]}